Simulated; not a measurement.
{"material": "amorphous ZrO₂ on Ge₇Sn", "family": "amorphous insulators on silicon, germanium and other cubic channels", "design": {"channel": "Ge7Sn", "host": "Zr", "guest": null, "share": 0.1, "nitrogen": 0}, "what": "one periodic stack of amorphous ZrO₂ and Ge₇Sn(001), with two interfaces", "formula": "Sn12Zr43Ge76O102", "method": "A stack is periodic, with two abrupt interfaces on Ge₇Sn(001), and has no native oxide, interlayer, hydrogen or fixed charge. The insulator has just enough extra anions to take the electrons of the faces' cut bonds. The channel is an unstrained, ordered cell of eight atoms, and not a random alloy. The insulator was melted and quenched between the faces by the learned potential PET-MAD, with every mass set to 25 u, under restraints that keep the channel whole, its back bonds free of anions, the anions apart and the film unpolarised. Then r²SCAN relaxed it for up to about eight steps at one k-point, with the channel's inner planes held, and lined up the two sides by the potentials at their atoms. The insulator's edges are medians over 6 cells of the glass alone, which PET-MAD quenched and r²SCAN relaxed. They are from PBE0 with 1/ε∞ of exact exchange, in one snapshot of PET-MAD's zero-point and 300 K vibrations. The channel's edges are HSE06's at r²SCAN's lattice, with the valence edge raised as spin–orbit coupling raises r²SCAN's. The code is our DFT code, but for the channel's lattice and spin–orbit shift and the glass's ε∞, which are VASP's.", "check_against_measurements": {"summary": "This method failed its check, against internal photoemission from one group on 12 channels and photoemission from seven groups on silicon. Between channels, a change in the insulator's conduction edge over the channel's valence edge was 0.68 eV off (root mean square), where 0.5 was allowed and predicting no change gives 0.70. A change of insulator was 0.69 eV off for electrons, against 0.64, and 0.87 for holes, against 0.92. Without silica, both were about twice as far off as predicting no change. Against internal photoemission, the conduction edges of insulators other than silica lay 0.5 eV too low on silicon, on average, and 0.5 eV too high on germanium. Barriers for holes were 0.7 eV too high on average, and Al₂O₃'s and HfO₂'s on silicon 0.9 to 2.3 eV too high. Nine of the alloy channels weren't compared, SiGe among them. The channel's gap, which the barrier for electrons subtracts, is unchecked, as are the density, the permittivity and the bonds.", "properties": {}}, "caveats": ["The potential feels no long-range field, and it sets where the ions near the interface end up, and so the interface's dipole. Melting eight pairs again in r²SCAN moved their mean barriers by up to 0.7 eV, and the standard errors leave that out.", "A stack has a gap if r²SCAN gives it over 0.3 eV at its one k-point. The others are averaged in, and the mean is unsound if they are the majority.", "By our own rule, a cell is partly crystallised if its cations' strongest Bragg peak is over half a perfect crystal's. Glassy ones have 0.15 to 0.4 of it, and some lie between.", "The hybrid's gaps of these glasses can miss those of real films by about 2 eV either way. Silica's is 9.9 eV against a measured 8.9 (Afanas'ev and Stesmans, 2000)."], "caution": "Some of these results are doubtful; see the notes after them.", "this_stack": {"electron_barrier_ev": 2.123, "hole_barrier_ev": 3.306, "r2scan_gap_at_one_k_point_ev": 0.563}, "mean_of_all_stacks": {"electron_barrier_ev": 2.315, "hole_barrier_ev": 3.113, "percent_with_a_gap": 90.0}, "partly_crystallised": false, "strongest_bragg_peak_of_the_cations": 0.316, "mean_atom_of_the_channel_faces": {"bonds_to_insulator_anions": 2.188, "bonds_to_insulator_cations": 0.062, "bonds_along_the_face": 0.0, "share_with_under_four_bonds": 0.0}, "largest_force_left_ev_angstrom": 0.285, "quench_ps": 13.8, "structure_from_learned_potential": {"lattice_angstrom": [[11.592, 0.0, 0.0], [0.0, 11.592, 0.0], [0.0, 0.0, 31.414]], "sites_fractional": [["Ge", 0.9883, 0.9764, 0.4527], ["Ge", 0.2764, 0.2993, 0.4626], ["Ge", 0.0597, 0.5435, 0.4717], ["Ge", 0.2516, 0.7592, 0.4627], ["Ge", 0.4518, 0.9683, 0.4829], ["Ge", 0.7528, 0.2646, 0.4664], ["Ge", 0.4991, 0.4792, 0.4668], ["Ge", 0.7609, 0.7717, 0.4603], ["Ge", 0.1405, 0.399, 0.4157], ["Sn", 0.3745, 0.1215, 0.4243], ["Ge", 0.1264, 0.8648, 0.4117], ["Sn", 0.3878, 0.6272, 0.4186], ["Ge", 0.6254, 0.3717, 0.4173], ["Sn", 0.8755, 0.1382, 0.415], ["Ge", 0.6091, 0.8885, 0.4231], ["Sn", 0.8853, 0.6149, 0.4212], ["Ge", 0.0131, 0.2655, 0.3708], ["Ge", 0.2485, 0.9988, 0.3706], ["Ge", 0.9997, 0.7462, 0.3681], ["Ge", 0.2569, 0.5094, 0.3672], ["Ge", 0.5025, 0.2479, 0.3716], ["Ge", 0.7422, 0.9994, 0.3717], ["Ge", 0.5097, 0.7605, 0.3707], ["Ge", 0.7467, 0.4951, 0.3713], ["Ge", 0.125, 0.125, 0.3244], ["Ge", 0.375, 0.375, 0.3244], ["Ge", 0.125, 0.625, 0.3244], ["Ge", 0.375, 0.875, 0.3244], ["Ge", 0.625, 0.125, 0.3244], ["Ge", 0.875, 0.375, 0.3244], ["Ge", 0.625, 0.625, 0.3244], ["Ge", 0.875, 0.875, 0.3244], ["Ge", 0.0041, 0.9959, 0.2798], ["Ge", 0.2459, 0.2541, 0.2798], ["Ge", 0.0041, 0.4959, 0.2798], ["Ge", 0.2459, 0.7541, 0.2798], ["Ge", 0.5041, 0.9959, 0.2798], ["Ge", 0.7459, 0.2541, 0.2798], ["Ge", 0.5041, 0.4959, 0.2798], ["Ge", 0.7459, 0.7541, 0.2798], ["Ge", 0.125, 0.375, 0.2322], ["Sn", 0.375, 0.125, 0.2322], ["Ge", 0.125, 0.875, 0.2322], ["Sn", 0.375, 0.625, 0.2322], ["Ge", 0.625, 0.375, 0.2322], ["Sn", 0.875, 0.125, 0.2322], ["Ge", 0.625, 0.875, 0.2322], ["Sn", 0.875, 0.625, 0.2322], ["Ge", 0.0041, 0.2541, 0.1845], ["Ge", 0.2459, 0.9959, 0.1845], ["Ge", 0.0041, 0.7541, 0.1845], ["Ge", 0.2459, 0.4959, 0.1845], ["Ge", 0.5041, 0.2541, 0.1845], ["Ge", 0.7459, 0.9959, 0.1845], ["Ge", 0.5041, 0.7541, 0.1845], ["Ge", 0.7459, 0.4959, 0.1845], ["Ge", 0.125, 0.125, 0.1399], ["Ge", 0.375, 0.375, 0.1399], ["Ge", 0.125, 0.625, 0.1399], ["Ge", 0.375, 0.875, 0.1399], ["Ge", 0.625, 0.125, 0.1399], ["Ge", 0.875, 0.375, 0.1399], ["Ge", 0.625, 0.625, 0.1399], ["Ge", 0.875, 0.875, 0.1399], ["Ge", 0.9997, 0.0001, 0.0946], ["Ge", 0.2363, 0.2665, 0.0941], ["Ge", 0.9987, 0.4999, 0.0929], ["Ge", 0.2546, 0.7519, 0.0951], ["Ge", 0.4943, 0.0037, 0.0952], ["Ge", 0.7499, 0.2504, 0.0933], ["Ge", 0.508, 0.4951, 0.0906], ["Ge", 0.7379, 0.7596, 0.0931], ["Ge", 0.1095, 0.3752, 0.0422], ["Sn", 0.3896, 0.1595, 0.0465], ["Ge", 0.1442, 0.893, 0.0537], ["Sn", 0.4057, 0.65, 0.0407], ["Ge", 0.6431, 0.3727, 0.0415], ["Sn", 0.8638, 0.1156, 0.0408], ["Ge", 0.5819, 0.8532, 0.049], ["Sn", 0.8748, 0.6372, 0.0433], ["Ge", 0.0171, 0.1985, 0.9796], ["Ge", 0.2486, 0.0245, 0.0027], ["Ge", 0.0369, 0.7664, 0.0073], ["Ge", 0.2221, 0.5287, 0.9977], ["Ge", 0.5556, 0.2529, 0.9798], ["Ge", 0.6776, 0.0063, 0.0004], ["Ge", 0.5487, 0.6369, 0.9695], ["Ge", 0.7862, 0.4835, 0.9881], ["O", 0.8154, 0.2459, 0.6918], ["O", 0.064, 0.8355, 0.8664], ["O", 0.6716, 0.2429, 0.9402], ["Zr", 0.1472, 0.3507, 0.8078], ["Zr", 0.7237, 0.8964, 0.6328], ["O", 0.8978, 0.9116, 0.6097], ["O", 0.7666, 0.262, 0.8658], ["O", 0.6548, 0.3282, 0.7864], ["O", 0.7432, 0.0738, 0.6247], ["Zr", 0.9786, 0.2429, 0.7047], ["O", 0.388, 0.3856, 0.4869], ["O", 0.8319, 0.3568, 0.5], ["O", 0.1684, 0.2759, 0.5001], ["O", 0.9263, 0.0559, 0.8629], ["O", 0.0981, 0.193, 0.8437], ["O", 0.3469, 0.2284, 0.6298], ["O", 0.3223, 0.6491, 0.7526], ["Zr", 0.2496, 0.5969, 0.8183], ["Zr", 0.65, 0.1462, 0.8043], ["O", 0.4842, 0.2055, 0.815], ["Zr", 0.9698, 0.9422, 0.708], ["Zr", 0.1286, 0.433, 0.6554], ["O", 0.9983, 0.2906, 0.7734], ["O", 0.5763, 0.5342, 0.7941], ["O", 0.3407, 0.9423, 0.9691], ["O", 0.8951, 0.679, 0.8061], ["Zr", 0.1279, 0.1379, 0.5364], ["O", 0.1383, 0.6596, 0.9818], ["O", 0.5871, 0.9012, 0.6729], ["Zr", 0.4555, 0.7031, 0.8819], ["Zr", 0.6886, 0.2551, 0.648], ["Zr", 0.0685, 0.1022, 0.8977], ["O", 0.1792, 0.5848, 0.6909], ["O", 0.8516, 0.0516, 0.546], ["O", 0.2222, 0.0244, 0.8835], ["Zr", 0.3664, 0.4264, 0.9088], ["Zr", 0.6652, 0.888, 0.7334], ["O", 0.0642, 0.2716, 0.6515], ["O", 0.9121, 0.942, 0.7733], ["O", 0.2049, 0.5257, 0.602], ["O", 0.2483, 0.7099, 0.882], ["O", 0.6775, 0.0469, 0.8544], ["O", 0.6753, 0.7417, 0.7693], ["Zr", 0.2508, 0.8752, 0.8446], ["Zr", 0.4036, 0.9153, 0.6856], ["Zr", 0.0751, 0.8607, 0.6081], ["O", 0.569, 0.1894, 0.59], ["Zr", 0.6711, 0.0904, 0.5545], ["O", 0.0185, 0.749, 0.7387], ["O", 0.5432, 0.3921, 0.8762], ["O", 0.9792, 0.4787, 0.608], ["O", 0.3923, 0.9759, 0.6268], ["Zr", 0.6433, 0.6287, 0.5584], ["O", 0.1697, 0.7536, 0.798], ["O", 0.6824, 0.9877, 0.9424], ["Zr", 0.08, 0.6177, 0.5722], ["Zr", 0.4842, 0.9528, 0.9343], ["O", 0.5778, 0.5406, 0.509], ["O", 0.0043, 0.2402, 0.5648], ["O", 0.672, 0.1703, 0.498], ["Zr", 0.3434, 0.6468, 0.6182], ["O", 0.0008, 0.4338, 0.7027], ["O", 0.2553, 0.3641, 0.6953], ["O", 0.1329, 0.0876, 0.9694], ["O", 0.2402, 0.2203, 0.7791], ["O", 0.4402, 0.3234, 0.9532], ["O", 0.846, 0.6155, 0.6958], ["O", 0.2021, 0.7465, 0.5897], ["O", 0.3133, 0.4434, 0.7878], ["Zr", 0.6993, 0.3945, 0.9023], ["Zr", 0.729, 0.6229, 0.8173], ["O", 0.3281, 0.3065, 0.8616], ["O", 0.2614, 0.898, 0.7297], ["O", 0.8081, 0.4883, 0.767], ["O", 0.344, 0.856, 0.4929], ["O", 0.6424, 0.0383, 0.7569], ["Zr", 0.3596, 0.1355, 0.8565], ["O", 0.0801, 0.0294, 0.5892], ["O", 0.6091, 0.6992, 0.8524], ["O", 0.3838, 0.7424, 0.8203], ["Zr", 0.1914, 0.7431, 0.7199], ["O", 0.8253, 0.1755, 0.7919], ["O", 0.4627, 0.0992, 0.9026], ["O", 0.3924, 0.5187, 0.6537], ["O", 0.8725, 0.8832, 0.4764], ["O", 0.802, 0.2635, 0.5936], ["O", 0.3324, 0.7603, 0.6688], ["O", 0.1593, 0.6562, 0.4935], ["Zr", 0.848, 0.594, 0.6346], ["O", 0.217, 0.4711, 0.9436], ["O", 0.4457, 0.5767, 0.9313], ["O", 0.5235, 0.5893, 0.72], ["Zr", 0.4966, 0.6981, 0.7724], ["Zr", 0.4079, 0.112, 0.5902], ["Zr", 0.8535, 0.8741, 0.545], ["Zr", 0.7702, 0.1074, 0.9021], ["O", 0.7386, 0.7195, 0.6117], ["O", 0.1766, 0.4697, 0.8609], ["O", 0.764, 0.512, 0.5785], ["O", 0.4725, 0.373, 0.7321], ["O", 0.4914, 0.8466, 0.7405], ["O", 0.5076, 0.0176, 0.5323], ["O", 0.5425, 0.7719, 0.9381], ["O", 0.555, 0.2008, 0.6793], ["Zr", 0.9836, 0.1047, 0.8013], ["Zr", 0.893, 0.3801, 0.5589], ["O", 0.3425, 0.0048, 0.8108], ["O", 0.3549, 0.0833, 0.711], ["O", 0.1206, 0.9713, 0.8039], ["O", 0.0174, 0.8353, 0.9573], ["O", 0.9205, 0.1185, 0.9408], ["O", 0.8609, 0.4162, 0.9438], ["Zr", 0.3919, 0.2407, 0.6894], ["O", 0.6705, 0.534, 0.9504], ["O", 0.6868, 0.9127, 0.5689], ["O", 0.9527, 0.076, 0.6689], ["O", 0.4074, 0.8763, 0.8841], ["O", 0.7404, 0.7387, 0.5168], ["Zr", 0.4739, 0.387, 0.815], ["Zr", 0.9205, 0.113, 0.6055], ["Zr", 0.3525, 0.5064, 0.7147], ["O", 0.1013, 0.5202, 0.7823], ["O", 0.0018, 0.7856, 0.5503], ["Zr", 0.6329, 0.4536, 0.7305], ["O", 0.2909, 0.1105, 0.5455], ["O", 0.9951, 0.5991, 0.9057], ["O", 0.0937, 0.8627, 0.6727], ["O", 0.5416, 0.0953, 0.9899], ["Zr", 0.003, 0.8144, 0.8044], ["O", 0.6783, 0.4235, 0.6703], ["Zr", 0.2393, 0.0561, 0.7615], ["Zr", 0.9573, 0.5694, 0.7428], ["O", 0.9768, 0.3834, 0.8482], ["O", 0.0714, 0.2696, 0.9293], ["Zr", 0.8366, 0.3494, 0.8102], ["O", 0.0124, 0.5073, 0.5245], ["Zr", 0.0954, 0.727, 0.9158], ["O", 0.7678, 0.4832, 0.8527], ["O", 0.808, 0.8857, 0.6931], ["O", 0.0714, 0.0213, 0.4958], ["Zr", 0.0422, 0.4352, 0.9028], ["O", 0.0596, 0.0906, 0.7378], ["O", 0.3958, 0.5389, 0.8538], ["O", 0.4896, 0.661, 0.5843], ["O", 0.9885, 0.6904, 0.622]]}, "structure_after_r2scan": {"lattice_angstrom": [[11.592, 0.0, 0.0], [0.0, 11.592, 0.0], [0.0, 0.0, 31.414]], "sites_fractional": [["Ge", 0.9849, 0.9701, 0.4529], ["Ge", 0.2717, 0.2971, 0.4638], ["Ge", 0.0521, 0.5368, 0.4699], ["Ge", 0.2465, 0.7532, 0.4624], ["Ge", 0.4452, 0.9634, 0.4825], ["Ge", 0.7465, 0.2566, 0.4659], ["Ge", 0.4934, 0.4758, 0.4652], ["Ge", 0.7571, 0.7686, 0.4601], ["Ge", 0.1401, 0.3956, 0.4162], ["Sn", 0.3677, 0.12, 0.4261], ["Ge", 0.1219, 0.861, 0.4117], ["Sn", 0.3852, 0.6262, 0.418], ["Ge", 0.6215, 0.3668, 0.4175], ["Sn", 0.8752, 0.1345, 0.4159], ["Ge", 0.6062, 0.8856, 0.4243], ["Sn", 0.8808, 0.6153, 0.421], ["Ge", 0.0113, 0.2634, 0.3704], ["Ge", 0.246, 0.9964, 0.3707], ["Ge", 0.9975, 0.7437, 0.3672], ["Ge", 0.2542, 0.5069, 0.3669], ["Ge", 0.4992, 0.2434, 0.3715], ["Ge", 0.7407, 0.9971, 0.3715], ["Ge", 0.5095, 0.7598, 0.3701], ["Ge", 0.7443, 0.4915, 0.3709], ["Ge", 0.125, 0.125, 0.3244], ["Ge", 0.375, 0.375, 0.3244], ["Ge", 0.125, 0.625, 0.3244], ["Ge", 0.375, 0.875, 0.3244], ["Ge", 0.625, 0.125, 0.3244], ["Ge", 0.875, 0.375, 0.3244], ["Ge", 0.625, 0.625, 0.3244], ["Ge", 0.875, 0.875, 0.3244], ["Ge", 0.0041, 0.9959, 0.2798], ["Ge", 0.2459, 0.2541, 0.2798], ["Ge", 0.0041, 0.4959, 0.2798], ["Ge", 0.2459, 0.7541, 0.2798], ["Ge", 0.5041, 0.9959, 0.2798], ["Ge", 0.7459, 0.2541, 0.2798], ["Ge", 0.5041, 0.4959, 0.2798], ["Ge", 0.7459, 0.7541, 0.2798], ["Ge", 0.125, 0.375, 0.2322], ["Sn", 0.375, 0.125, 0.2322], ["Ge", 0.125, 0.875, 0.2322], ["Sn", 0.375, 0.625, 0.2322], ["Ge", 0.625, 0.375, 0.2322], ["Sn", 0.875, 0.125, 0.2322], ["Ge", 0.625, 0.875, 0.2322], ["Sn", 0.875, 0.625, 0.2322], ["Ge", 0.0041, 0.2541, 0.1845], ["Ge", 0.2459, 0.9959, 0.1845], ["Ge", 0.0041, 0.7541, 0.1845], ["Ge", 0.2459, 0.4959, 0.1845], ["Ge", 0.5041, 0.2541, 0.1845], ["Ge", 0.7459, 0.9959, 0.1845], ["Ge", 0.5041, 0.7541, 0.1845], ["Ge", 0.7459, 0.4959, 0.1845], ["Ge", 0.125, 0.125, 0.1399], ["Ge", 0.375, 0.375, 0.1399], ["Ge", 0.125, 0.625, 0.1399], ["Ge", 0.375, 0.875, 0.1399], ["Ge", 0.625, 0.125, 0.1399], ["Ge", 0.875, 0.375, 0.1399], ["Ge", 0.625, 0.625, 0.1399], ["Ge", 0.875, 0.875, 0.1399], ["Ge", 0.0017, 0.9964, 0.0951], ["Ge", 0.2352, 0.265, 0.0949], ["Ge", 0.9974, 0.4983, 0.0935], ["Ge", 0.259, 0.7487, 0.0947], ["Ge", 0.4933, 0.0066, 0.0948], ["Ge", 0.7525, 0.248, 0.0937], ["Ge", 0.5126, 0.4861, 0.0923], ["Ge", 0.7382, 0.7602, 0.0943], ["Ge", 0.0985, 0.3641, 0.044], ["Sn", 0.381, 0.159, 0.0462], ["Ge", 0.1438, 0.8861, 0.0543], ["Sn", 0.3885, 0.614, 0.0411], ["Ge", 0.6387, 0.3618, 0.0424], ["Sn", 0.8572, 0.1031, 0.0415], ["Ge", 0.5828, 0.8517, 0.0513], ["Sn", 0.8712, 0.6347, 0.0442], ["Ge", 0.0053, 0.1828, 0.9818], ["Ge", 0.2437, 0.0185, 0.0043], ["Ge", 0.0367, 0.7567, 0.01], ["Ge", 0.208, 0.5113, 0.0001], ["Ge", 0.5404, 0.2358, 0.9851], ["Ge", 0.6756, 0.9907, 0.0008], ["Ge", 0.5259, 0.6297, 0.9713], ["Ge", 0.7661, 0.4832, 0.9937], ["O", 0.8146, 0.2241, 0.6925], ["O", 0.0618, 0.8284, 0.8706], ["O", 0.6593, 0.2301, 0.9444], ["Zr", 0.1378, 0.3332, 0.8104], ["Zr", 0.7171, 0.8843, 0.6325], ["O", 0.8937, 0.8984, 0.6097], ["O", 0.7666, 0.2547, 0.8721], ["O", 0.6512, 0.314, 0.787], ["O", 0.741, 0.0596, 0.6259], ["Zr", 0.9792, 0.221, 0.7033], ["O", 0.3821, 0.3862, 0.4873], ["O", 0.8223, 0.3491, 0.5007], ["O", 0.1677, 0.2711, 0.5029], ["O", 0.9183, 0.0377, 0.8637], ["O", 0.082, 0.1838, 0.8478], ["O", 0.3434, 0.2128, 0.6307], ["O", 0.308, 0.6286, 0.7549], ["Zr", 0.2366, 0.5817, 0.8205], ["Zr", 0.6429, 0.1288, 0.8034], ["O", 0.4792, 0.1913, 0.8165], ["Zr", 0.9612, 0.9248, 0.7091], ["Zr", 0.1351, 0.4129, 0.6552], ["O", 0.9935, 0.2724, 0.7746], ["O", 0.5633, 0.5132, 0.7952], ["O", 0.3358, 0.9358, 0.971], ["O", 0.8687, 0.7018, 0.8262], ["Zr", 0.1257, 0.1289, 0.5364], ["O", 0.1361, 0.6487, 0.9845], ["O", 0.5789, 0.8794, 0.6729], ["Zr", 0.4414, 0.6909, 0.8823], ["Zr", 0.6834, 0.2337, 0.6497], ["Zr", 0.0577, 0.085, 0.8996], ["O", 0.1362, 0.5678, 0.6962], ["O", 0.8468, 0.0394, 0.5467], ["O", 0.2151, 0.0156, 0.8843], ["Zr", 0.358, 0.4117, 0.911], ["Zr", 0.6571, 0.8631, 0.7331], ["O", 0.0625, 0.2546, 0.6484], ["O", 0.9054, 0.9334, 0.7733], ["O", 0.1967, 0.5126, 0.6008], ["O", 0.2396, 0.6923, 0.8841], ["O", 0.6694, 0.0397, 0.8555], ["O", 0.6693, 0.7138, 0.7666], ["Zr", 0.2408, 0.8607, 0.847], ["Zr", 0.3946, 0.8945, 0.6873], ["Zr", 0.0713, 0.848, 0.6084], ["O", 0.565, 0.1712, 0.5925], ["Zr", 0.6671, 0.0806, 0.5538], ["O", 0.0051, 0.7328, 0.7434], ["O", 0.534, 0.3802, 0.8791], ["O", 0.9741, 0.467, 0.6062], ["O", 0.3813, 0.9588, 0.6291], ["Zr", 0.6371, 0.6169, 0.5585], ["O", 0.1555, 0.7368, 0.8022], ["O", 0.6809, 0.9697, 0.9429], ["Zr", 0.076, 0.6064, 0.5699], ["Zr", 0.4776, 0.9432, 0.936], ["O", 0.5699, 0.5372, 0.5085], ["O", 0.9966, 0.227, 0.5634], ["O", 0.6654, 0.1637, 0.4985], ["Zr", 0.3332, 0.6307, 0.6191], ["O", 0.9979, 0.4024, 0.7011], ["O", 0.2437, 0.3374, 0.7009], ["O", 0.1258, 0.0781, 0.9712], ["O", 0.2329, 0.1945, 0.7875], ["O", 0.4345, 0.3165, 0.9557], ["O", 0.8468, 0.5886, 0.6928], ["O", 0.2, 0.733, 0.5904], ["O", 0.3026, 0.4228, 0.79], ["Zr", 0.6904, 0.3798, 0.9073], ["Zr", 0.7259, 0.6131, 0.8194], ["O", 0.3213, 0.2913, 0.8644], ["O", 0.2531, 0.878, 0.7322], ["O", 0.8123, 0.4855, 0.7717], ["O", 0.34, 0.8492, 0.4929], ["O", 0.6382, 0.0123, 0.759], ["Zr", 0.3497, 0.1207, 0.8558], ["O", 0.0764, 0.0174, 0.5892], ["O", 0.5853, 0.6887, 0.8459], ["O", 0.3687, 0.7288, 0.8213], ["Zr", 0.1783, 0.7262, 0.7221], ["O", 0.8173, 0.1652, 0.7971], ["O", 0.4533, 0.0846, 0.9025], ["O", 0.3454, 0.4982, 0.6588], ["O", 0.8688, 0.8783, 0.4772], ["O", 0.7966, 0.2509, 0.5948], ["O", 0.3183, 0.7403, 0.671], ["O", 0.1546, 0.6468, 0.4929], ["Zr", 0.8468, 0.5832, 0.6312], ["O", 0.2072, 0.4539, 0.946], ["O", 0.4291, 0.5671, 0.9325], ["O", 0.5071, 0.5668, 0.722], ["Zr", 0.4878, 0.6781, 0.7762], ["Zr", 0.4038, 0.0932, 0.5911], ["Zr", 0.849, 0.8612, 0.5451], ["Zr", 0.7626, 0.094, 0.9041], ["O", 0.7372, 0.7111, 0.6096], ["O", 0.1694, 0.4531, 0.8633], ["O", 0.7555, 0.4999, 0.5788], ["O", 0.4647, 0.3497, 0.734], ["O", 0.484, 0.824, 0.7419], ["O", 0.5035, 0.0081, 0.5326], ["O", 0.5326, 0.7595, 0.9394], ["O", 0.5501, 0.1754, 0.6813], ["Zr", 0.9759, 0.0942, 0.8025], ["Zr", 0.8875, 0.3664, 0.5587], ["O", 0.3349, 0.9848, 0.8118], ["O", 0.347, 0.0641, 0.7127], ["O", 0.1111, 0.9591, 0.8065], ["O", 0.0153, 0.8244, 0.96], ["O", 0.9117, 0.0984, 0.9426], ["O", 0.8359, 0.4128, 0.9498], ["Zr", 0.3881, 0.2195, 0.6903], ["O", 0.649, 0.5354, 0.957], ["O", 0.6811, 0.9031, 0.569], ["O", 0.9529, 0.0571, 0.6687], ["O", 0.3942, 0.8614, 0.8865], ["O", 0.7369, 0.7295, 0.5164], ["Zr", 0.4669, 0.3726, 0.8186], ["Zr", 0.9176, 0.1004, 0.6054], ["Zr", 0.3433, 0.4799, 0.7215], ["O", 0.0916, 0.5033, 0.7846], ["O", 0.0012, 0.7777, 0.5499], ["Zr", 0.6234, 0.4355, 0.7336], ["O", 0.2886, 0.0983, 0.5464], ["O", 0.9893, 0.5823, 0.912], ["O", 0.0841, 0.842, 0.6741], ["O", 0.5413, 0.0731, 0.9894], ["Zr", 0.9916, 0.8076, 0.8082], ["O", 0.6622, 0.3969, 0.6742], ["Zr", 0.2308, 0.0369, 0.7628], ["Zr", 0.9676, 0.5425, 0.7361], ["O", 0.9693, 0.3759, 0.8498], ["O", 0.0526, 0.2582, 0.9325], ["Zr", 0.8293, 0.3414, 0.8136], ["O", 0.0062, 0.4978, 0.5228], ["Zr", 0.0876, 0.7144, 0.9184], ["O", 0.7533, 0.4712, 0.8556], ["O", 0.8006, 0.8691, 0.693], ["O", 0.0698, 0.0127, 0.4961], ["Zr", 0.0381, 0.4213, 0.9052], ["O", 0.0564, 0.0746, 0.7386], ["O", 0.3854, 0.5247, 0.8546], ["O", 0.4865, 0.6367, 0.5897], ["O", 0.9861, 0.6797, 0.6197]]}, "definitions": "The barrier for holes is the channel's valence edge less the insulator's, and that for electrons is the insulator's conduction edge less the channel's. By our own rule, the glass's valence edge passes over one filled level for every 20 anions, which in oxides usually puts it 0.2 to 0.7 eV under the highest, and with nitrogen can put it further. Its conduction edge passes over up to as many empty levels that are spread over fewer than ten atoms.", "notes_on_the_results": {"caveats": ["The channel has next to no gap in this calculation, and any that the real one has would lower the barrier for electrons."]}, "run_times": ["r²SCAN and HSE06 on the channel's crystal in our DFT code (8 atoms): 55 s on 16 vCPUs (Intel Xeon).", "melt, quench and vibrations of the glass with PET-MAD, 6 runs (99 atoms): 888 to 1,535 s each on 4 vCPUs (AMD EPYC, Intel Xeon).", "r²SCAN relaxation of the glass in our DFT code, 6 runs (99 atoms): 70 to 394 s each on 16 vCPUs (AMD EPYC, Intel Xeon).", "levels of the glass in our DFT code, once with HSE06 and twice with dielectric-dependent PBE0, 6 runs (99 atoms): 195 to 486 s each on 16 vCPUs (AMD EPYC, Intel Xeon).", "melt and quench of the insulator on the channel with PET-MAD, 10 runs (233 atoms): 625 to 1,670 s each on 16 vCPUs (AMD EPYC, Intel Xeon).", "r²SCAN relaxation of the stack in our DFT code, 10 runs (233 atoms): 203 to 635 s each on 16 vCPUs (AMD EPYC, Intel Xeon)."]}